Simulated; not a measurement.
{"formula": "GdAu3Al7", "space_group": "R-3c", "property": "altermagnetism and spin splitting", "method": {"name": "r²SCAN", "program": "dft", "known_error": "Its classing of a given order agreed with a second analysis for all 137 antiferromagnets in our tests, so it is as sure as the calculated order and structure."}, "notes": ["The values leave out spin–orbit coupling.", "The remaining notes are on the crystal's structure and ground state.", "r²SCAN can choose the wrong magnetic order in a metal."], "caution": "The crystal's structure or ground state is in some doubt; see the notes after the results.", "values": {"is_altermagnet": false, "largest_spin_moment_within_a_sphere_μB": 7.13, "best_other_order_less_best_altermagnet_meV_per_magnetic_atom": -4.4}, "structure": {"cell": {"a": 8.07, "c": 20.997}, "sites": [["Gd", "6b", 0, 0, 0], ["Au", "18e", 0.3238, 0, 0.25], ["Al", "6a", 0, 0, 0.25], ["Al", "36f", 0.0102, 0.2049, 0.137]], "relaxed_in": "r²SCAN", "starting_structure": "a measured one from the Crystallography Open Database"}, "ground_state": {"method": "r²SCAN", "program": "dft", "energy_above_hull_meV_per_atom": 2, "magnetic_order": "antiferromagnetic", "kind_of_order_is_decided_in_this_method": false}, "notes_on_the_results": {"notes": ["In the calculated order, spins are opposed in 1/3 of the Gd–Gd pairs at 5.83 Å and in 2/3 at 8.07 Å. The real crystal's pattern can be another.", "It isn't an altermagnet, since a translation takes one spin's atoms to the other's, which makes the two spins' bands the same at every k-point. Of the orders that were searched, the best altermagnet lies 4.4 meV per Gd higher. That compares the best order of each sort on the structure and k-points of the search's rougher runs, and so leaves out what each gains by relaxing.", "The remaining notes are on the crystal's structure and ground state.", "The magnetic order is undecided, since the lowest states are too close to rank with confidence."]}}